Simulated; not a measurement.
{"material": "amorphous P₀.₉Hf₀.₁O₂.₄₅ on 4H-SiC", "family": "amorphous insulators on GaN and silicon carbide", "design": {"channel": "4H-SiC", "host": "P", "guest": "Hf", "share": 0.1, "nitrogen": 0}, "what": "band alignment of amorphous P₀.₉Hf₀.₁O₂.₄₅ on 4H-SiC(0001)", "method": "The line-up is the mean of 10 stacks in r²SCAN, and the insulator's edges are the median of 6 vibrating cells in dielectric-dependent PBE0. All were quenched with the learned potential PET-MAD. The channel's edges are HSE06's, with spin–orbit coupling. The code is our DFT code, but for the channel's lattice and spin–orbit shift and the permittivity, which are VASP's. The interfaces are abrupt, with no interlayer. A stack has a gap if r²SCAN gives it over 0.3 eV at its one k-point. The others are averaged in, and the barriers are unsound if they are the majority. The optical permittivity is from r²SCAN in VASP.", "check_against_measurements": {"summary": "Barriers for holes were compared with 18 photoemission values from three groups, mostly of simple oxides on GaN. A change of insulator within one group's values was 0.63 eV off, against 1.03 eV for predicting no change, but among the metal oxides alone it was hardly better than predicting no change. Barriers for electrons failed the same check (1.6 eV off, no better than no change), and oxynitrides, the interface's own dipole and the other properties are unchecked.", "properties": {"barrier for holes": {"bar": "missed, with an error in a change of 0.63 eV, where 0.5 was allowed and predicting no change gives 1.03", "least_change_taken_as_resolved": "0.65 eV"}}, "failed": {"barrier for electrons": "an error in a change of 1.63 eV, against a bar of 0.50 and 1.60 for predicting no change"}}, "known_limit": "Against 12 measured cases on GaN and SiC, ten of this method's conduction edges were within about 0.8 eV, as often high as low. MgO's was about 3 eV too low, and that of an oxide of Al and Ti 1.5 eV too high. So a change in the barrier for electrons between insulators was no better than predicting none.", "caveats": ["By our own rule, a cell is partly crystallised if its cations' strongest Bragg peak is over half a perfect crystal's. Glassy ones have 0.15 to 0.4 of it, and some lie between.", "The hybrid's gaps of these glasses can miss those of real films by about 2 eV either way. Silica's is 9.9 eV against a measured 8.9 (Afanas'ev and Stesmans, 2000), and MgO's barriers on GaN are 2.3 eV for holes and 0.1 for electrons, against a measured 1.2 and 2.8 (Supardan and colleagues, 2019)."], "percent_of_stacks_with_a_gap": 60.0, "channel_gap_ev": 3.137, "values": {"electron_barrier_ev": 4.723, "hole_barrier_ev": 1.295, "insulator_gap_ev": 9.155, "density_g_cm3": 2.386, "optical_permittivity": 2.108}, "standard_errors_of_sampling": {"electron_barrier_ev": 0.325, "hole_barrier_ev": 0.355, "insulator_gap_ev": 0.209, "density_g_cm3": 0.095, "optical_permittivity": 0.059}, "partly_crystallised_but_counted_with_the_rest": {"stacks": "0 of 10", "cells_of_the_glass": "0 of 6"}, "definitions": "The barrier for holes is the channel's valence edge less the insulator's, and that for electrons is the insulator's conduction edge less the channel's. By our own rule, the glass's valence edge passes over one filled level for every 20 anions, which in oxides usually puts it 0.2 to 0.7 eV under the highest, and with nitrogen can put it further. Its conduction edge passes over up to as many empty levels that are spread over fewer than ten atoms.", "run_times": ["r²SCAN and HSE06 on the channel's crystal in our DFT code (8 atoms): 8 s on 16 vCPUs (Intel Xeon).", "melt, quench and vibrations of the glass with PET-MAD, 6 runs (107 atoms): 2,508 to 2,619 s each on 4 vCPUs (AMD EPYC).", "r²SCAN relaxation of the glass in our DFT code, 6 runs (107 atoms): 429 to 899 s each on 16 vCPUs (AMD EPYC, Intel Xeon).", "levels of the glass in our DFT code, once with HSE06 and twice with dielectric-dependent PBE0, 6 runs (107 atoms): 278 to 500 s each on 16 vCPUs (AMD EPYC, Intel Xeon).", "melt and quench of the insulator on the channel with PET-MAD, 10 runs (280 atoms): 971 to 2,320 s each on 16 vCPUs (AMD EPYC).", "r²SCAN relaxation of the stack in our DFT code, 10 runs (376 atoms): 467 to 930 s each on 16 vCPUs (Intel Xeon)."]}